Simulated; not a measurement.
{"formula": "Ba3MgIr2O9", "space_group": "P6_3/mmc", "property": "vacancy", "of": {"defect": "Mg vacancy", "charge": 0}, "method": {"name": "r²SCAN supercell, relaxed in a fixed cell", "program": "dft", "known_error": "In 25 pure metals the vacancy's energy was 0.3 eV from the measured one on average and up to 1.1 eV off; no alloy or metallic compound was checked, and of magnetic compounds only two oxides, whose O vacancies were 0.3 and 0.9 eV too high."}, "notes": ["It is in an antiferromagnetic supercell of 120 atoms that repeats every 11.5 Å.", "In the compound the chemical potential of Mg is at most its element's, and wherever it is lower, the vacancy costs less by as much.", "The values leave out spin–orbit coupling.", "The remaining notes are on the crystal's structure and ground state.", "Without a U, r²SCAN can turn an insulating oxide or halide with moments into a metal.", "The magnetic orders were compared without spin–orbit coupling, which is strong on Ir, and can change which is lowest.", "r²SCAN can give a metal moments that are too large, or that the real one lacks, and can choose the wrong order."], "caution": "Some of these results are doubtful; see the notes after them.", "values": {"formation_energy_with_its_atom_put_in_its_element_eV": 6.33, "the_same_with_no_atom_moved_eV": 7.22, "element_as": "hcp Mg (space group P6_3/mmc)", "change_of_net_moment_muB": 0.0}, "structure": {"cell": {"a": 5.759, "c": 14.18}, "sites": [["Ba", "2b", 0, 0, 0.25], ["Ba", "4f", "1/3", "2/3", 0.0849], ["Mg", "2a", 0, 0, 0], ["Ir", "4f", "1/3", "2/3", 0.6602], ["O", "6h", 0.5099, 0.0198, 0.25], ["O", "12k", 0.1728, 0.3456, 0.5832]], "relaxed_in": "r²SCAN", "starting_structure": "a calculated one from the Materials Project"}, "ground_state": {"method": "r²SCAN", "program": "dft", "energy_above_hull_meV_per_atom": 6, "magnetic_order": "antiferromagnetic"}, "notes_on_the_results": {"notes": ["Another defect let the crystal relax to a form that is 5 meV per atom lower, so the crystal may be unstable, though in a metal so small a gain may come from the sampling of k-points.", "Relaxing moves the nearest atoms: 6 O by 0.12 Å outwards.", "A learned potential (PET-OMat) gave DFT its first guess, and found no other low minimum by pushing the atoms around this vacancy.", "The remaining notes are on the crystal's structure and ground state.", "Spin–orbit coupling takes the ground state's density of states at the Fermi level from 0.18 to 0.54 per eV per atom. So large a change may come from a sharp peak, and is then unreliable.", "By the formula's charges, its Ir has four 5d electrons, and in an octahedron spin–orbit coupling usually leaves such an ion with no moment (J = 0). So the real crystal may well have no moments on Ir, and no order of them. In our tests K₂OsBr₆ and Ba₂YIrO₆ kept their moments even with the coupling, though both are really non-magnetic (Warzanowski et al., doi:10.1103/PhysRevB.108.125120, 2023; and Hammerath et al., arXiv:1707.06027, 2017).", "Spin–orbit coupling takes the ground state's largest spin moment from 0.34 to 0.23 μB."]}, "run_times": {"this_property": ["Choice of a supercell: 1 s on 16 vCPUs (Intel Xeon).", "The learned potential PET-OMat, relaxations of a supercell with a vacancy (119 atoms, 1 defect position): 72 s on 16 vCPUs (Intel Xeon).", "r²SCAN relaxation in a fixed cell, 2 runs (16 k-points, spin-polarised, 5 steps): 3.8 min (120 atoms) and 4.5 min (119 atoms) on 16 vCPUs (AMD EPYC).", "r²SCAN single point, 4 runs (spin-polarised): from 34 s (60 atoms, 32 k-points) to 13 min (119 atoms, 96 k-points) on 16 vCPUs (AMD EPYC), summing to 17 min.", "Together these used 7.1 vCPU-hours.", "Its runs, timed or not, include those on the perfect crystal, but not any shared ones behind its element's energy."]}}